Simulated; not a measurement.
{"formula": "Mg5CuGa4", "space_group": "P4/mmm", "property": "relaxed structure and formation energy", "method": {"name": "r²SCAN", "program": "dft", "known_error": "On alloys and other crystals with few anions or none in our tests, it missed measured formation enthalpies by 0.05 eV per atom and volumes by 1.5% on average. Its competing phases and elements may have used any of our builds. Put on one zero, their energies agreed within 0.13 meV per atom in nine of ten, but about one magnetic run in fifty ended in another state."}, "notes": ["The hull is built from a list of measured and predicted phases of these elements, in the same method. Most of those were relaxed by a learned potential and then loosely by DFT, which in a few left the potential's cell as it was.", "In our tests the cohesive energies of 22 transition metals missed by 0.4 eV per atom on average, and a compound carries its elements' errors in proportion.", "The states at the Fermi level are averaged over about 0.1 eV.", "A label such as Mg1 counts that element's sites, in the structure's order.", "The formation energy is relative to hcp Mg, fcc Cu and α-Ga.", "Our list of phases has no other structure of this formula, so none was compared."], "caution": "Some of these results are doubtful; see the notes after them.", "structure": {"cell": {"a": 3.134, "c": 18.204}, "sites": [["Mg", "1a", 0, 0, 0], ["Mg", "2g", 0, 0, 0.2099], ["Mg", "2g", 0, 0, 0.4149], ["Cu", "1d", 0.5, 0.5, 0.5], ["Ga", "2h", 0.5, 0.5, 0.105], ["Ga", "2h", 0.5, 0.5, 0.3129]], "relaxed_in": "r²SCAN", "before_relaxation": {"source": "a calculated one from the Alexandria database", "space_group": "P4/mmm", "cell": {"a": 3.406, "c": 16.027}, "sites": [["Mg", "1a", 0, 0, 0], ["Mg", "2g", 0, 0, 0.2072], ["Mg", "2g", 0, 0, 0.4107], ["Cu", "1d", 0.5, 0.5, 0.5], ["Ga", "2h", 0.5, 0.5, 0.102], ["Ga", "2h", 0.5, 0.5, 0.3118]]}}, "values": {"formation_energy_eV_per_atom": -0.108, "energy_above_hull_meV_per_atom": 75, "cohesive_energy_eV_per_atom": 2.49, "band_gap_eV": 0.0, "states_at_fermi_level_per_eV_per_atom": 0.33, "unenhanced_sommerfeld_coefficient_mJ_per_K2_per_mol_of_atoms": 0.78, "density_g_per_cm3": 4.31, "volume_Å3_per_atom": 17.88, "magnetic_order": "none", "dimensions_of_bonding": 3, "is_polar": false, "nearest_neighbours_Å": {"Mg–Cu": 2.7, "Mg–Ga": 2.89}, "neighbours": {"Mg1": "8 Ga at 2.93 Å and 4 Mg at 3.13 Å [cuboctahedron]", "Mg2": "8 Ga (4 at 2.90 and 4 at 2.93 Å) and 4 Mg at 3.13 Å [cuboctahedron]", "Mg3": "4 Cu at 2.70 Å, 4 Ga at 2.89 Å and 5 Mg (1 at 3.10 and 4 at 3.13 Å)", "Cu": "8 Mg at 2.70 Å and 4 Cu at 3.13 Å", "Ga1": "8 Mg at 2.93 Å and 4 Ga at 3.13 Å [cuboctahedron]", "Ga2": "8 Mg (4 at 2.89 and 4 at 2.90 Å) and 4 Ga at 3.13 Å"}, "shortest_distances_of_other_pairs_Å": {"Cu–Ga": 3.41}, "lowest_mixture_of_other_formulas": [{"formula": "MgGa", "space_group": "Cmcm", "share_of_atoms": 0.4, "formation_energy_eV_per_atom": -0.173, "structure_is_by_analogy": true}, {"formula": "Mg2Ga", "space_group": "P-62c", "share_of_atoms": 0.3, "formation_energy_eV_per_atom": -0.154, "structure_is_from": "the Materials Project"}, {"formula": "MgCuGa", "space_group": "Cmcm", "share_of_atoms": 0.3, "formation_energy_eV_per_atom": -0.224, "structure_is_from": "our own calculations"}], "energy_above_that_mixture_meV_per_atom": 75}, "notes_on_the_results": {"notes": ["DFT reaches this structure both by itself and after a learned potential has taken the relaxation's first steps. No distortion of lower symmetry was looked for, except any that an order of spins or orbitals brings, so the crystal may be unstable against one.", "The crystal's relaxation moved far from the starting structure.", "No moments survive from a start with parallel spins."]}, "run_times": {"relaxation_and_ground_state": ["The learned potential PET-MAD, first guess at the structure, which DFT may not use (10 atoms): 19 s on 4 vCPUs (AMD EPYC).", "r²SCAN single point, 8 runs (10 atoms): from 13 s (196 k-points, light settings) to 23 s (512 k-points) on 4 vCPUs (Intel Xeon), summing to 2.5 min.", "r²SCAN relaxation, 3 runs (10 atoms): from 16 s (98 k-points, 4 steps) to 30 s (200 k-points, 4 steps) on 4 vCPUs (Intel Xeon), summing to 72 s.", "r²SCAN relaxation, 3 runs (10 atoms): from 12 s (256 k-points, 15 steps) to 25 s (484 k-points, 13 steps) on 16 vCPUs, summing to 54 s.", "r²SCAN single point with band energies (10 atoms, 324 k-points, bands at 151 k-points): 14 s on 16 vCPUs (Intel Xeon).", "Together these used 34 vCPU-minutes."]}}